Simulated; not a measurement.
{"formula": "Ag2HgSiS4", "space_group": "I-42m", "property": "surface energy and band edges", "of": {"face": "(1 1 0)", "termination": "half a plane of Ag, with S at 0.27 Å beneath it as cut"}, "method": {"name": "r²SCAN on a slab, with HSE06 for the band edges that are marked so", "program": "dft", "known_error": "In our tests on ten faces, ionisation energies were on average 0.4 eV off in HSE06 and 0.8 in r²SCAN, and up to 1.1 and 1.7 too low (MgO), and seven faces' affinities 0.3 and 0.4 eV off on average, and up to 0.9 and 1.2; the surface energy is untested."}, "notes": ["The cut leaves half of one plane on each side, and a face that ends in a whole plane can have very different values.", "The cut breaks 8.8 Ag–S (2.54 Å) and 4.4 Hg–S (2.59 Å) bonds per nm², for the two new faces together.", "The slab is bare and stoichiometric. A learned potential (PET-OMat) chose its cut and starting positions, from which r²SCAN relaxed it, with its middle held. A reconstruction may have been missed.", "The values leave out spin–orbit coupling.", "The remaining notes are on the crystal's structure and ground state.", "r²SCAN puts Cu's and Ag's filled d levels too high, so such a compound's gap is typically 0.6 to 1.1 eV too narrow, and can close."], "caution": "Some of these results are doubtful; see the notes after them.", "structure": {"cell": {"a": 5.567, "c": 11.573}, "sites": [["Ag", "4d", 0, 0.5, 0.25], ["Hg", "2a", 0, 0, 0], ["Si", "2b", 0, 0, 0.5], ["S", "8i", 0.2155, 0.2155, 0.3873]], "relaxed_in": "r²SCAN", "starting_structure": "a calculated one, made by putting other elements into a structure from the Materials Project or the Crystallography Open Database and relaxing it with the learned potential PET-OMat", "slab": {"atoms": 40, "thickness_A": 19.7, "surface_cell": {"a": 7.0, "b": 7.0, "gamma": 111.6}}}, "values": {"surface_energy_J_per_m2": 0.38, "ionisation_energy_eV": 6.29, "electron_affinity_eV": 5.49, "ionisation_energy_hse06_eV": 6.8, "electron_affinity_hse06_eV": 5.27, "gap_at_face_eV": 0.81, "tensile_surface_stress_averaged_over_directions_N_per_m": 0.4, "outer_atoms_move_out_from_slab_middle_A": {"Ag": -0.8}}, "ground_state": {"method": "r²SCAN", "program": "dft", "energy_above_hull_meV_per_atom": 10, "magnetic_order": "none"}, "notes_on_the_results": {"notes": ["Relaxing moves Ag atoms by up to 1.1 Å, so the values are of a face that has rearranged, and may no longer end as it was cut.", "The remaining notes are on the crystal's structure and ground state.", "The crystal lies 10 meV per atom above another structure of this formula, one built by analogy with a form of Cu₂HgSiS₄, in space group Pmn2_1."]}, "run_times": {"this_property": ["The learned potential PET-OMat, first guess at the structure, which DFT may not use (8 atoms): 8 s on 4 vCPUs (AMD EPYC).", "The learned potential PET-OMat, screening and relaxations of candidate slabs, 3 runs (at most 128 atoms): from 38 s (1 face) to 5.8 min (13 faces) on 16 vCPUs, summing to 8.1 min.", "r²SCAN relaxation in a fixed cell, 7 runs (cell with vacuum): from 15 s (24 atoms, 16 k-points, 5 steps) to 2.0 min (64 atoms, 12 k-points, 6 steps) on 16 vCPUs (AMD EPYC), summing to 7.2 min.", "r²SCAN single point, 12 runs: from 15 s (24 atoms, 36 k-points, cell with vacuum) to 3.3 min (64 atoms, 48 k-points, cell with vacuum) on 16 vCPUs (AMD EPYC), summing to 11 min.", "r²SCAN single point, 5 runs: from 8 s (8 atoms, 6×6×6 k-mesh) to 37 s (24 atoms, 9 k-points, cell with vacuum) on 4 vCPUs (AMD EPYC), summing to 1.8 min.", "r²SCAN single point with band energies, 3 runs (cell with vacuum): from 31 s (32 atoms, 36 k-points, bands at 28 k-points) to 2.1 min (64 atoms, 15 k-points, bands at 17 k-points) on 16 vCPUs (AMD EPYC), summing to 4.0 min.", "r²SCAN single point with band energies, 2 runs (8 atoms, bands at 1 k-point): 5 s (75 k-points) and 7 s (147 k-points) on 4 vCPUs (AMD EPYC).", "HSE06 single point with band energies (8 atoms, 75 k-points, bands at 3 k-points): 24 s on 16 vCPUs (AMD EPYC).", "HSE06 single point, 3 runs (cell with vacuum): from 2.5 min (24 atoms, 9 k-points) to 25 min (48 atoms, 6 k-points) on 16 vCPUs (AMD EPYC), summing to 32 min.", "Together these used 17 vCPU-hours.", "These runs were for 4 cuts of its faces together."]}}